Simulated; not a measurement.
{"formula": "K2SnO2", "space_group": "P2_12_12_1", "property": "elastic stiffness", "method": {"name": "r²SCAN, from the stresses under strains of about 1% with the atoms relaxed, at 0 K", "program": "dft", "known_error": "In our tests of r²SCAN on semiconductors and insulators without moments, the bulk modulus was typically 6% from the measured one (167 crystals), and the shear modulus 4%, mostly too high (57)."}, "notes": ["The constants are the independent ones, in Voigt's notation, with x along a and y in the plane of a and b.", "The first three moduli are a polycrystal's, as Hill's means of Reuss's and Voigt's bounds, and they give the sound speeds and the Debye temperature. The hydrostatic bulk modulus is a single crystal's, in the limit of zero pressure. The minimum conductivity is Cahill's estimate of what vibrations alone would carry in the same solid fully disordered, at high temperature, and isn't the crystal's.", "An elastically stable crystal can still have unstable vibrations.", "The values leave out spin–orbit coupling.", "The remaining notes are on the crystal's structure and ground state.", "The gap in r²SCAN is typically 20 to 30% too narrow, by our tests."], "structure": {"cell": {"a": 5.574, "b": 7.226, "c": 10.799}, "sites": [["K", "4a", -0.0007, 0.1367, 0.2372], ["K", "4a", 0.0068, 0.1129, 0.9176], ["Sn", "4a", 0.0092, 0.608, 0.94], ["O", "4a", 0.0132, 0.4091, 0.0694], ["O", "4a", 0.1308, 0.3159, 0.4487]], "relaxed_in": "r²SCAN", "starting_structure": "a calculated one from the Materials Cloud three-dimensional crystals database, as copied in the data set Massive Atomic Diversity"}, "values": {"bulk_modulus_GPa": 24.9, "shear_modulus_GPa": 17.3, "young_modulus_GPa": 42.2, "poisson_ratio": 0.22, "elastically_stable": true, "elastic_constants_GPa": {"C11": 52.6, "C12": 16.1, "C13": 7.7, "C22": 55.6, "C23": 13.0, "C33": 45.1, "C44": 16.2, "C55": 12.1, "C66": 21.4}, "density_g_per_cm3": 3.5, "hydrostatic_bulk_modulus_GPa": 24.6, "bulk_modulus_bounds_GPa": [24.6, 25.2], "shear_modulus_bounds_GPa": [16.9, 17.7], "universal_anisotropy_index": 0.25, "bulk_over_shear_modulus": 1.44, "young_moduli_along_x_y_z_GPa": [47.6, 48.1, 41.7], "linear_compressibilities_along_x_y_z_per_TPa": [13.4, 10.1, 17.0], "longitudinal_sound_speed_km_per_s": 3.71, "transverse_sound_speed_km_per_s": 2.23, "mean_sound_speed_km_per_s": 2.46, "debye_temperature_K": 263, "minimum_lattice_thermal_conductivity_W_per_m_K": 0.58}, "ground_state": {"method": "r²SCAN", "program": "dft", "energy_above_hull_meV_per_atom": 0, "magnetic_order": "none"}, "run_times": {"this_property": ["r²SCAN relaxation in a fixed cell for the elastic constants, 7 runs (20 atoms, 48 k-points): from 20 s (3 steps) to 37 s (5 steps) on 16 vCPUs (AMD EPYC), summing to 3.5 min."]}}